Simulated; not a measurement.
{"formula": "Eu2BN2Cl", "space_group": "R-3m", "property": "plasma frequency and Fermi velocity", "method": {"name": "r²SCAN", "program": "The DFT code and BoltzTraP2 26.3.1", "known_error": "In our tests on 28 metals, its plasma frequencies missed the measured ones by 13% in the median and were mostly too high, most of all in the magnets Fe and FeSn, at 1.7 and 2.6 times the measured."}, "notes": ["BoltzTraP2 interpolated the bands from 564 irreducible k-points. The sums over the Fermi surface are at 300 K, without spin–orbit coupling. The plasma frequency is Drude's, unscreened. All electrons are taken to have one mean free path λ, which isn't calculated. Correlations that make electrons heavier are left out.", "r²SCAN puts europium's filled 4f states too high, so the real crystal may be a semiconductor, with no Fermi surface.", "These are the figures of the magnetic order that is given, and can change much with that order.", "The remaining notes are on the crystal's structure and ground state.", "r²SCAN can make the volume of a compound of divalent Eu 5% too small.", "r²SCAN can choose the wrong magnetic order in a metal."], "caution": "Some of these results are doubtful; see the notes after them.", "values": {"plasma_frequency_eV": 0.25, "rms_fermi_velocity_1e5_m_per_s": 1.34, "resistivity_times_mean_free_path_1e-16_ohm_m2": null, "lowest_plasma_frequency_eV": 0.22, "highest_plasma_frequency_eV": 0.26, "resistivity_times_mean_free_path_along_best_axis_1e-16_ohm_m2": null, "resistivity_times_mean_free_path_along_worst_axis_1e-16_ohm_m2": null, "spin_polarisation_of_current_percent": 100}, "structure": {"cell": {"a": 3.988, "c": 25.759}, "sites": [["Eu", "6c", 0, 0, 0.2475], ["B", "3a", 0, 0, 0], ["N", "6c", 0, 0, 0.0521], ["Cl", "3b", 0, 0, 0.5]], "relaxed_in": "r²SCAN", "starting_structure": "a calculated one, made by putting other elements into a structure from the Materials Project or the Crystallography Open Database and relaxing it with the learned potential PET-OMat"}, "ground_state": {"method": "r²SCAN", "program": "dft", "energy_above_hull_meV_per_atom": 0, "magnetic_order": "ferromagnetic", "kind_of_order_is_decided_in_this_method": false}, "notes_on_the_results": {"notes": ["The plasma frequency is 0.26 eV in the ab plane and 0.22 along c, with a root mean square of 0.25.", "The resistivity times λ is 1500 × 10⁻¹⁶ Ω m² in the ab plane and 2000 along c, with a harmonic mean of 1600. A product of over 999 isn't given as a value, since it is only rough, and the k-mesh's noise can make it far too low.", "The mean plasma frequency is 0.25 eV for the majority spin and 0.00 eV for the minority spin, which add in squares. In these sums the two spins have 0.03 and 0.00 states per eV and atom. With one relaxation time, the current's spin polarisation is 100%, in favour of the majority spin.", "In this method it has few carriers, whose number rests on a slight overlap of the bands, so these figures are only rough.", "The remaining notes are on the crystal's structure and ground state.", "The magnetic order is undecided, since the lowest states are too close to rank with confidence.", "r²SCAN puts europium's filled 4f states too high, which often closes a gap, and then makes its magnetic order unreliable. In that functional the crystal's electrons nearly fill whole bands, so the real one may well be a semiconductor."]}, "run_times": {"this_property": ["r²SCAN single point with band energies, 5 runs (6 atoms, 800 k-points, spin-polarised): from 11 s (bands at 80 k-points) to 25 s (bands at 320 k-points) on 16 vCPUs (Intel Xeon), summing to 92 s.", "BoltzTraP2, band interpolation and Boltzmann transport, 3 runs (6 atoms, 16 bands): from 8 s (564 irreducible k-points) to 9 s (264 irreducible k-points) on 4 vCPUs (Intel Xeon), summing to 26 s.", "Together these used 26 vCPU-minutes."]}}